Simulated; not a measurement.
{"formula": "SrMg30CrO32", "space_group": "P4/mmm", "property": "relaxed structure and formation energy", "method": {"name": "r²SCAN+U (U = 1 eV on Cr)", "program": "dft", "known_error": "On oxides and halides with a U in our tests, it missed measured formation enthalpies by 0.03 eV per atom and volumes by 1% on average. Its competing phases and elements may have used any of our builds. Put on one zero, their energies agreed within 0.13 meV per atom in nine of ten, but about one magnetic run in fifty ended in another state."}, "notes": ["A learned potential took the relaxation's first steps, and DFT finished it. No distortion of lower symmetry was looked for, except any that an order of spins or orbitals brings, so the crystal may be unstable against one.", "The hull is built from a list of measured and predicted phases of these elements, in the same method. Most of those were relaxed by a learned potential and then loosely by DFT, which in a few left the potential's cell as it was.", "The energies of the metals with a U, and of O₂, F₂ and Cl₂, each have a shift that is fitted to measured formation enthalpies.", "A label such as Mg1 counts that element's sites, in the structure's order.", "The formation energy is relative to fcc Sr (ferromagnetic in r²SCAN, unlike the real metal; the moments lower that metal by about 8 meV per Sr atom), hcp Mg, Cr's fitted energy and O₂'s fitted energy.", "In our tests on oxides, the gap in r²SCAN with a U missed measured ones by 0.5 eV on average, and was about as often too wide as too narrow.", "r²SCAN+U can choose the wrong magnetic order, or give one to a crystal that really has none."], "caution": "Some of these results are doubtful; see the notes after them.", "structure": {"cell": {"a": 8.523, "c": 8.484}, "sites": [["Sr", "1a", 0, 0, 0], ["Mg", "1c", 0.5, 0.5, 0], ["Mg", "1d", 0.5, 0.5, 0.5], ["Mg", "2e", 0, 0.5, 0.5], ["Mg", "2f", 0, 0.5, 0], ["Mg", "4j", 0.2552, 0.2552, 0], ["Mg", "4k", 0.251, 0.251, 0.5], ["Mg", "8s", 0.2569, 0, 0.2549], ["Mg", "8t", 0.2508, 0.5, 0.2507], ["Cr", "1b", 0, 0, 0.5], ["O", "2g", 0, 0, 0.2691], ["O", "2h", 0.5, 0.5, 0.2506], ["O", "4i", 0, 0.5, 0.2523], ["O", "4l", 0.2703, 0, 0], ["O", "4m", 0.2615, 0, 0.5], ["O", "4n", 0.2539, 0.5, 0], ["O", "4o", 0.2521, 0.5, 0.5], ["O", "8r", 0.2496, 0.2496, 0.2499]], "relaxed_in": "r²SCAN+U (U = 1 eV on Cr)", "before_relaxation": {"source": "a calculated one from the Materials Project", "space_group": "P4/mmm", "cell": {"a": 8.627, "c": 8.59}, "sites": [["Sr", "1a", 0, 0, 0], ["Mg", "1c", 0.5, 0.5, 0], ["Mg", "1d", 0.5, 0.5, 0.5], ["Mg", "2e", 0, 0.5, 0.5], ["Mg", "2f", 0, 0.5, 0], ["Mg", "4j", 0.2552, 0.2552, 0], ["Mg", "4k", 0.2509, 0.2509, 0.5], ["Mg", "8s", 0.2569, 0, 0.2548], ["Mg", "8t", 0.2507, 0.5, 0.2507], ["Cr", "1b", 0, 0, 0.5], ["O", "2g", 0, 0, 0.2682], ["O", "2h", 0.5, 0.5, 0.2506], ["O", "4i", 0, 0.5, 0.2524], ["O", "4l", 0.2702, 0, 0], ["O", "4m", 0.2613, 0, 0.5], ["O", "4n", 0.254, 0.5, 0], ["O", "4o", 0.252, 0.5, 0.5], ["O", "8r", 0.2494, 0.2494, 0.2499]]}}, "values": {"formation_energy_eV_per_atom": -2.958, "energy_above_hull_meV_per_atom": 59, "band_gap_eV": 1.34, "density_g_per_cm3": 3.72, "volume_Å3_per_atom": 9.63, "magnetic_order": "ferromagnetic", "kind_of_order_is_decided_in_this_method": false, "net_moment_μB_per_formula_unit": 4.0, "dimensions_of_bonding": 3, "is_polar": false, "nearest_neighbours_Å": {"Cr–O": 1.96, "Mg–O": 1.96, "Sr–O": 2.28}, "neighbours": {"Sr": "6 O (2 at 2.28 and 4 at 2.30 Å) [SrO₆ octahedron]", "Mg1, Mg2 and Mg3": "6 O at 2.03 to 2.15 Å [MgO₆ octahedron]", "Mg4": "6 O (2 at 1.96, 2 at 2.14 and 2 at 2.16 Å) [MgO₆ octahedron, uneven bonds]", "Mg5, Mg6, Mg7 and Mg8": "6 O at 2.07 to 2.19 Å [MgO₆ octahedron, angles 86 to 97°]", "Cr": "6 O (2 at 1.96 and 4 at 2.23 Å, the nearest two 180° apart) [CrO₆ octahedron, uneven bonds]", "O1": "1 Cr at 1.96 Å, 4 Mg at 2.19 Å and 1 Sr at 2.28 Å", "O2, O3, O6, O7 and O8": "6 Mg at 2.07 to 2.16 Å", "O4": "5 Mg (1 at 1.96, 2 at 2.17 and 2 at 2.18 Å) and 1 Sr at 2.30 Å", "O5": "5 Mg (1 at 2.03, 2 at 2.08 and 2 at 2.14 Å) and 1 Cr at 2.23 Å"}, "shortest_distances_of_other_pairs_Å": {"Mg–Mg": 2.94, "Mg–Cr": 3.02, "Sr–Mg": 3.08}, "lowest_mixture_of_other_formulas": [{"formula": "MgO", "space_group": "Fm-3m", "share_of_atoms": 0.938, "formation_energy_eV_per_atom": -3.047, "structure_is_from": "the Materials Project"}, {"formula": "SrCr2O4", "space_group": "Pmmn", "share_of_atoms": 0.036, "formation_energy_eV_per_atom": -2.66, "structure_is_from": "the Materials Project"}, {"formula": "SrO", "space_group": "Fm-3m", "share_of_atoms": 0.021, "formation_energy_eV_per_atom": -3.05, "structure_is_from": "the Materials Project"}, {"formula": "Cr", "share_of_atoms": 0.005}], "energy_above_that_mixture_meV_per_atom": 59}, "notes_on_the_results": {"notes": ["Another state ties with parallel spins, which are shown by convention.", "Through its 6 O, Sr shares edges with 12 Mg, and corners with 4 Mg and 2 Cr. Through its 6 O, each Mg shares edges with 0 to 1 Sr, 10 to 12 Mg and 0 to 1 Cr, and corners with 0 to 2 Sr, 4 to 6 Mg (Mg–O–Mg 173 to 180°) and 0 to 2 Cr. Through its 6 O, Cr shares edges with 12 Mg, and corners with 2 Sr and 4 Mg.", "No other structure of this formula was found to lie lower.", "The lowest calculated mixture of competing phases rests on the fitted energy of Cr, with which that metal's compounds are usually off by 0.1 eV for each of its atoms, and seldom by over 0.3. Alloys and other metal-rich compounds of Cr are left out in r²SCAN+U, and one of them might lower the mixture.", "The magnetic order is undecided, since the lowest states are too close to rank with confidence. The spins lie 8.5 Å or more apart and hardly couple, so they would be paramagnetic at all but the lowest temperatures.", "The gap depends on the order: in r²SCAN+U and on the same k-points, another state, with opposed spins and no net moment, has a gap that is 0.05 eV wider.", "Occupations of the d shells' natural orbitals, out of 1 for each spin, with U = 1 eV on Cr: Cr, majority 1.00, 0.99 × 3, 0.24 and minority 0.18, 0.10, 0.07 × 2, 0.05.", "The electrons with a U may settle in several states, and this is the lowest that a search found in this cell.", "Whether the band gap is direct is left open, since the calculated cell is nearly 32 copies of a smaller one, whose bands it folds together."]}, "run_times": {"relaxation_and_ground_state": ["The learned potential PET-OMat, first guess at the structure, which DFT may not use (64 atoms): 10 s on 4 vCPUs (AMD EPYC).", "r²SCAN+U single point, 13 runs (spin-polarised): from 10 s (64 atoms, 16 k-points, light settings) to 96 s (128 atoms, 36 k-points) on 16 vCPUs, summing to 8.1 min.", "r²SCAN+U search for the lowest filling of the orbitals, 2 runs (64 atoms, 4 k-points, spin-polarised, light settings): 59 to 74 s each on 4 vCPUs (Intel Xeon).", "r²SCAN+U relaxation (64 atoms, 3×3×3 k-mesh, spin-polarised, 5 steps): 49 s on 16 vCPUs (Intel Xeon).", "r²SCAN+U single point with band energies, 3 runs (64 atoms, 72 k-points, spin-polarised): from 38 s (bands at 18 k-points) to 2.6 min (bands at 53 k-points) on 16 vCPUs, summing to 5.3 min.", "Together these used 4.0 vCPU-hours."]}}